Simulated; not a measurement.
{"title": "Selective deposition: binding and first reactions of HfCp(NMe₂)₃ [(cyclopentadienyl)tris(dimethylamido)hafnium] on chlorinated monoclinic HfO₂(-111), with 2.3 terminal Cl and 6.9 bridging Cl per nm²", "notation": "A star marks what is bound to the surface. Cp is cyclopentadienyl and NMe₂ is dimethylamido.", "series": [{"series": "Selective deposition: HfCp(NMe₂)₃ [(cyclopentadienyl)tris(dimethylamido)hafnium] on each surface", "what_changes": "the surface"}, {"series": "Selective deposition: each precursor on chlorinated monoclinic HfO₂(-111), with 2.3 terminal Cl and 6.9 bridging Cl per nm²", "what_changes": "the precursor"}], "method": {"slab": "The slab was cut from the bulk crystal, with 3 trilayers, of which the lowest is held. Some of the top layer's O were each exchanged for two Cl, at places that were sought with the learned potential PET-MAD and ranked in r²SCAN+rVV10. Its back has the same ending, which is held too. For this record DFT relaxed all but the 42 held atoms of the slab's 120 (Hf₃₆O₆₀Cl₂₄), in a periodic cell of 11.87 by 12.09 Å at 114° (1.31 nm²) that is 32.5 Å high.", "dft": "Plane-wave PAW DFT, with a cutoff of 540 eV (around which the plane waves fade out), the Γ point alone, Gaussian smearing of 0.01 eV and a dipole correction. Each gas is one molecule in a box, at the same cutoff. Structures were converged on r²SCAN+rVV10's own forces, to 0.03 eV/Å unless a doubt says otherwise, by our optimiser, in which a learned potential only chooses the next point. Each energy is then a single point with a search for lower electronic states, magnetic ones included. The values in HSE06-D3(BJ), optB88-vdW and rev-vdW-DF2 are such single points on r²SCAN+rVV10's structures, and not those methods' own minima or saddles. ωB97M-V was run only where r²SCAN+rVV10 gives the slab a gap of over 1.2 eV in all the states concerned.", "search_for_poses": "Poses of the whole molecule were proposed by the learned potential PET-MAD-S 1.6.0 and another learned potential, from 240 starts and by brief heating. DFT relaxed 7 of the lowest. The bound state is the lowest that stayed whole, of those and of the reactions' own starts, and a lower one may exist.", "search_for_reactions": "The sorts of reaction were chosen by rule, from the molecule's groups and the face's sites. Each was searched with the potential PET-MAD (PET-MAD-S 1.6, learned from r²SCAN without spin), with D3(BJ) added, from many docked starts at a few sites of each kind and from the lowest poses, by climbing from half-made bonds and by driving them. A second search with a learned potential proposed further paths. DFT followed the likeliest paths of the likeliest sorts, going by their tops and by how firmly their products are held. A product is its own path's, and a lower one may lie at another site. A saddle has a negative curvature in DFT, and was followed down on both sides. No barrier was searched for between the gas, the bound state and a path's own start. A lower path, or another reaction altogether, may exist.", "warnings": "The optimiser's points go through the program's interface for dynamics, which can warn of a trajectory's energy whenever the search jumps to an unrelated structure. A real change of electronic state at a given structure shows against its single point, and is then listed as a doubt.", "states": "All of these are r²SCAN+rVV10's, unless a key names another method. An atom's number is its place in the cell, and a bonded neighbour is any atom within about 1.3 times the sum of the covalent radii, which at a saddle can be a mere contact. Energies count from the surface before the step, with any arriving gas far away. An imaginary wavenumber is from DFT's curvature along a direction that the optimiser's model gave, so its size is a lower limit. A slab's gap and edges are those of the whole thin slab at its k-points, surface states and underside included, so they aren't the material's own. Where a molecule has no bound empty level, its LUMO is a state of its box. The dipole is the whole cell's, and is positive where its positive end is on top. Lists of vibrations hold the other atoms still, and so can give a smaller imaginary one. Positions are those of the molecule and the atoms that hold it, with the vacuum along +z."}, "known_errors": ["This method's transition states missed our check against measurements: r²SCAN+rVV10 put 18 of 19, mostly of small molecules on silicon and metals, lower against the gas than experiments do, and was off by 0.38 eV on average (76% of their mean size, or 3.7 decades in a rate at 250 °C), and rev-vdW-DF2 by 0.30 eV (59%). A second check judged r²SCAN+rVV10's mean errors by pass marks that we fixed beforehand. Its measurements are mostly of small molecules, and its desorptions mostly of weakly bound ones, near 200 K. The 55 free-energy barriers to desorption from metals were 22% off, mostly too high, which passes, but is no better than guessing one value for all (rev-vdW-DF2 was 30% off, mostly too low, and misses). Without Au and Ag r²SCAN+rVV10's error is 32%, which would miss. The 31 on bare oxides and graphite were 18% off, which passes (rev-vdW-DF2 was 29% off, and misses). The 20 prefactors of desorption were 1.5 decades off, mostly too high, which only just passes, but is no better than guessing one value for all. The 16 free-energy barriers to a first reaction on metals were 26% off, mostly too low, which misses (rev-vdW-DF2 was 26% off, mostly too low, and misses). The 14 free-energy barriers to a layer's decomposition on metals were 51% off, mostly too high, which misses, and is no better than guessing one value for all (rev-vdW-DF2 was 50% off, and misses). The worst was four times too high, in a perfect layer that left its fragments no free site, and 3 more layers gave no value. The 10 chances that a precursor reacts at a collision were 4.2 decades off, too high in 8, which misses, and is no better than guessing one value for all (rev-vdW-DF2 was 4.0 decades off, too high in 8, and misses). About half of those references are our estimates from the dose that saturates a face, whereas the calculation is for its best site. The 12 chances that H₂ or CH₄ reacts at a collision with a metal were 1.6 decades off, too high in 12, which passes (rev-vdW-DF2 was 1.0 decades off, too high in 10, and passes). The 43 full layers' densities were 27% off, which misses. On metals the outcome was right for 42 of 43 molecules that react on heating, and 18 of 27 that leave whole, which misses. Another 5 of its slowest cases hadn't ended. No rate was checked for a precursor of Mo, Ru or Hf, on a native oxide, or for any precursor on a layer.", "In r²SCAN+rVV10, 39 bound states moved by 0.02 eV on average (1% of the binding), and by 0.2 eV at most. The tops of 34 fastest reactions moved by 0.11 eV (11% of the barrier): four were lower by 0.1 to 0.5 eV, and three were higher, the worst by 0.8 and 1.2 eV. Once a slower reaction's top fell by 0.5 eV, which made it the fastest. Both searches share their potentials and their rules for sites, so they can miss the same path.", "Outside the rates, energies are electronic ones, extrapolated to no smearing, with no zero-point, thermal or entropy terms and no spin–orbit coupling. They hold for this slab and coverage, and the slab's size wasn't varied for this case.", "The face is one ideal slab, without steps, defects or impurities other than any that its description names, and it carries one such molecule in each cell.", "These are calculated steps on ideal slabs, and no forecast of whether or where a film grows, even where the methods agree. A rule that we built on such steps called 22 of 50 published cases of selective deposition rightly (44%), where always saying “no selectivity” gets 25."], "doubts": ["Its Cl are crowded, as close as about 3 Å, so taking one off also releases strain."], "binding": {"value": {"quantity": "adsorption energy, which is negative where it binds. With its sign turned it's the barrier to desorption, if none lies in the way of adsorption", "eV": {"r²SCAN+rVV10": -0.75, "HSE06-D3(BJ)": -0.93, "optB88-vdW": -0.94, "rev-vdW-DF2": -0.66}, "agreement": "The slab's 4 methods with dispersion agree on the sign, and span 0.28 eV, or 37% of r²SCAN+rVV10's value."}, "relaxed_poses_above_the_lowest_in_r²SCAN+rVV10_eV": "0.00, 0.01, 0.01, 0.05, 0.05, 0.05, 0.11. These are the relaxations' own energies, before any search for a lower magnetic state.", "held_by": "no bond or hydrogen bond, going by distances", "shortest_distances_Å": {"its H to the face's Cl": 2.79}, "states": {"the surface alone": {"bonded_neighbours_Å": {"Cl112": "Hf108 2.56, Hf90 2.56", "Cl113": "Hf106 2.56, Hf88 2.56"}, "bader_charges_e": {"Cl112": -0.66, "Cl113": -0.66}, "gap_eV": {"r²SCAN+rVV10": 3.65, "HSE06-D3(BJ)": 4.64}, "band_edges_from_the_vacuum_eV": {"r²SCAN+rVV10": {"highest_filled": -7.85, "lowest_empty": -4.2}, "HSE06-D3(BJ)": {"highest_filled": -8.45, "lowest_empty": -3.81}}, "dipole_e_Å": -0.02}, "the free molecule": {"bonded_neighbours_Å": {"Hf121": "N151 2.04, N133 2.04, N142 2.05, C125 2.51, C124 2.53, C126 2.54, C122 2.55, C123 2.56", "H130": "C125 1.08", "H147": "C143 1.10"}, "bader_charges_e": {"Hf121": 2.35, "H130": 0.03, "H147": -0.03}, "homo_lumo_gap_eV": {"r²SCAN+rVV10": 3.76, "HSE06-D3(BJ)": 4.56}}, "the bound molecule": {"bonded_neighbours_Å": {"Cl112": "Hf108 2.56, Hf90 2.56", "Cl113": "Hf88 2.55, Hf106 2.57", "Hf121": "N133 2.04, N151 2.05, N142 2.07, C123 2.48, C122 2.50, C124 2.51, C126 2.56, C125 2.56", "H130": "C125 1.08", "H147": "C143 1.10"}, "bader_charges_e": {"Cl112": -0.66, "Cl113": -0.67, "Hf121": 2.35, "H130": 0.05, "H147": -0.05, "sum over the atoms from the gas": 0.04}, "gap_eV": {"r²SCAN+rVV10": 0.71, "HSE06-D3(BJ)": 1.59}, "dipole_e_Å": 0.12}}, "vibrations": {"method": "r²SCAN+rVV10, harmonic, with imaginary wavenumbers written as negative", "moving_atoms": "C11H23HfN3", "zero_point_energy_less_the_reactants_eV": 0.03, "wavenumbers_per_cm": [3233, 3224, 3216, 3206, 3202, 3128, 3110, 3083, 3081, 3076, 3052, 2973, 2972, 2959, 2951, 2950, 2936, 2932, 2928, 2923, 2921, 2916, 2910, 1506, 1503, 1499, 1489, 1486, 1482, 1481, 1476, 1471, 1468, 1465, 1462, 1461, 1456, 1452, 1448, 1446, 1429, 1423, 1419, 1388, 1387, 1288, 1272, 1268, 1262, 1170, 1161, 1152, 1151, 1146, 1145, 1144, 1100, 1097, 1095, 1093, 1082, 1074, 1073, 1073, 1039, 1035, 984, 970, 959, 908, 899, 863, 861, 806, 804, 798, 632, 631, 534, 528, 525, 347, 331, 326, 317, 301, 299, 287, 265, 256, 253, 238, 235, 218, 213, 203, 193, 189, 171, 138, 125, 113, 110, 105, 100, 86, 72, 52, 49, 37, 33, 28, 17, 11]}, "positions_Å": "Hf88 2.21 9.03 14.41; Hf90 -3.40 12.71 14.41; Hf106 -0.70 10.80 15.15; Hf108 -6.30 14.48 15.13; Cl112 -4.65 13.18 16.59; Cl113 1.00 9.52 16.60; Hf121 -3.35 10.68 20.96; C122 -5.22 12.28 21.43; C123 -4.08 12.74 22.14; C124 -3.12 13.17 21.19; C125 -3.67 12.98 19.90; C126 -4.96 12.44 20.05; H127 -6.11 11.87 21.87; H128 -3.96 12.74 23.22; H129 -2.14 13.56 21.41; H130 -3.18 13.22 18.97; H131 -5.63 12.16 19.25; C132 -1.89 10.24 23.59; N133 -2.98 9.78 22.76; C134 -3.84 8.86 23.47; H135 -2.26 10.77 24.49; H136 -1.27 9.40 23.95; H137 -1.24 10.93 23.04; H138 -4.65 8.52 22.83; H139 -3.29 7.98 23.82; H140 -4.29 9.33 24.36; C141 -0.64 9.39 20.41; N142 -1.43 10.59 20.19; C143 -0.64 11.55 19.45; H144 -1.16 8.70 21.08; H145 -0.43 8.86 19.47; H146 0.32 9.64 20.88; H147 -0.34 11.15 18.47; H148 -1.17 12.48 19.28; H149 0.30 11.78 19.98; C150 -6.05 9.19 20.04; N151 -4.62 9.27 20.20; C152 -4.03 7.97 19.94; H153 -6.50 8.48 20.75; H154 -6.53 10.16 20.18; H155 -6.33 8.83 19.03; H156 -2.94 8.00 20.04; H157 -4.24 7.62 18.92; H158 -4.41 7.20 20.64"}, "reactions": [{"sort": "a swap of its NMe₂ for the face's Cl", "equation": "Cl* + HfCp(NMe₂)₃ → NMe₂* + Hf(C₅H₅)Cl(NMe₂)₂", "reacting_bonds": {"where_the_path's_search_began": "in place of a Cl atom bonded to one Hf", "bonds_to_form": ["Hf121–Cl119", "N133–Hf102"], "bonds_to_break": ["Hf121–N133"], "bonds_free_to_break_or_stay": ["Cl119–Hf102"]}, "outcome": "Two saddles were found on the path.", "values": [{"quantity": "barrier, from the bound molecule to the highest saddle", "eV": {"r²SCAN+rVV10": 1.93, "HSE06-D3(BJ)": 2.05, "optB88-vdW": 1.86, "rev-vdW-DF2": 1.88}, "agreement": "The slab's 4 methods with dispersion span 0.19 eV, or 10% of r²SCAN+rVV10's value."}, {"quantity": "energy of the highest saddle, from the reactants apart", "eV": {"r²SCAN+rVV10": 1.19, "HSE06-D3(BJ)": 1.12, "optB88-vdW": 0.92, "rev-vdW-DF2": 1.22}, "agreement": "The slab's 4 methods with dispersion agree on the sign, and span 0.30 eV, or 25% of r²SCAN+rVV10's value."}, {"quantity": "reaction energy with all the products on the surface, from the reactants apart", "eV": {"r²SCAN+rVV10": -0.71, "HSE06-D3(BJ)": -0.89, "optB88-vdW": -0.91, "rev-vdW-DF2": -0.62}, "agreement": "The slab's 4 methods with dispersion agree on the sign, and span 0.29 eV, or 41% of r²SCAN+rVV10's value."}, {"quantity": "reaction energy with the by-product in the gas, from the reactants apart", "eV": {"r²SCAN+rVV10": 0.01, "HSE06-D3(BJ)": 0.02, "optB88-vdW": 0.0, "rev-vdW-DF2": 0.03}, "agreement": "The slab's 4 methods with dispersion span 0.03 eV."}, {"quantity": "desorption energy of the by-product, which includes the surface's relaxation afterwards, with no barrier searched for", "eV": {"r²SCAN+rVV10": 0.72, "HSE06-D3(BJ)": 0.91, "optB88-vdW": 0.91, "rev-vdW-DF2": 0.65}, "agreement": "The slab's 4 methods with dispersion agree on the sign, and span 0.26 eV, or 36% of r²SCAN+rVV10's value."}], "notes": ["Where two minima follow each other on the path, the saddle between them wasn't located. They can differ in conformation or in bonding."], "states": [{"state": "the path's start", "is": "a minimum", "energy_eV": -0.69, "lengths_Å": {"Hf121–Cl119": 3.9, "N133–Hf102": 5.44, "Hf121–N133": 2.05, "Cl119–Hf102": 2.42}, "bonded_neighbours_Å": {"Hf102": "O99 1.98, O105 2.03, O92 2.07, O78 2.17, O85 2.31, Cl119 2.42, Cl110 2.72", "Cl119": "Hf102 2.42", "Hf121": "N151 2.04, N133 2.05, N142 2.06, C126 2.50, C122 2.51, C125 2.53, C123 2.55, C124 2.56", "N133": "C134 1.45, C132 1.45, Hf121 2.05"}, "bader_charges_e": {"Hf102": 2.66, "Cl119": -0.67, "Hf121": 2.36, "N133": -1.25, "sum over the atoms from the gas": 0.04}, "gap_eV": {"r²SCAN+rVV10": 0.6, "HSE06-D3(BJ)": 1.51}, "dipole_e_Å": 0.07}, {"state": "saddle 1", "is": "a saddle", "energy_eV": 1.19, "lengths_Å": {"Hf121–Cl119": 3.51, "N133–Hf102": 3.04, "Hf121–N133": 2.2, "Cl119–Hf102": 2.4}, "angles_deg": {"N133–Hf121–Cl119": 55, "Hf102–Cl119–Hf121": 108, "Hf121–N133–Hf102": 133, "Cl119–Hf102–N133": 63}, "imaginary_wavenumber_per_cm": 57, "bonded_neighbours_Å": {"Hf102": "O99 2.00, O105 2.01, O92 2.10, Cl119 2.40, Cl110 2.65, Cl113 3.05", "Cl119": "Hf102 2.40", "Hf121": "N142 2.05, N151 2.06, N133 2.20, H137 2.32, C125 2.49, C126 2.50, C124 2.53, C122 2.53, C123 2.56, C132 2.65, C134 2.74", "N133": "C134 1.47, C132 1.48, Hf121 2.20"}, "bader_charges_e": {"Hf102": 2.64, "Cl119": -0.66, "Hf121": 2.35, "N133": -1.16}, "gap_eV": {"r²SCAN+rVV10": 1.73, "HSE06-D3(BJ)": 2.67}, "dipole_e_Å": 0.93, "other_bonds_since_the_reactants": "Hf121–H137 formed, and O78–Hf102 and O85–Hf102 parted"}, {"state": "intermediate 1", "is": "a minimum", "energy_eV": 1.05, "lengths_Å": {"Hf121–Cl119": 3.28, "N133–Hf102": 2.43, "Hf121–N133": 2.28, "Cl119–Hf102": 2.45}, "other_bonds_since_the_reactants": "Hf94–Cl119, Hf102–Cl113 and Hf121–H137 formed, and O78–Hf102 and O85–Hf102 parted"}, {"state": "intermediate 2", "is": "a minimum", "energy_eV": 1.05, "lengths_Å": {"Hf121–Cl119": 2.8, "N133–Hf102": 2.4, "Hf121–N133": 2.43, "Cl119–Hf102": 2.51}, "other_bonds_since_the_reactants": "Hf102–Cl113 formed, and O78–Hf102 and O85–Hf102 parted"}, {"state": "saddle 2", "is": "a saddle", "energy_eV": 1.17, "lengths_Å": {"Hf121–Cl119": 2.61, "N133–Hf102": 2.23, "Hf121–N133": 2.97, "Cl119–Hf102": 2.59}, "angles_deg": {"N133–Hf121–Cl119": 59, "Hf102–Cl119–Hf121": 112, "Hf121–N133–Hf102": 111, "Cl119–Hf102–N133": 69}, "imaginary_wavenumber_per_cm": 28, "bonded_neighbours_Å": {"Hf102": "O105 2.05, O99 2.07, O92 2.13, N133 2.23, Cl119 2.59, Cl110 2.67, Cl113 3.00", "Cl119": "Hf102 2.59, Hf121 2.61", "Hf121": "N142 2.02, N151 2.05, C125 2.49, C126 2.49, C122 2.50, C123 2.52, C124 2.52, Cl119 2.61", "N133": "C134 1.46, C132 1.48, Hf102 2.23"}, "bader_charges_e": {"Hf102": 2.64, "Cl119": -0.71, "Hf121": 2.32, "N133": -1.24}, "gap_eV": {"r²SCAN+rVV10": 2.46, "HSE06-D3(BJ)": 3.4}, "dipole_e_Å": 1.16, "other_bonds_since_the_reactants": "Hf102–Cl113 formed, and O78–Hf102 and O85–Hf102 parted"}, {"state": "the path's end", "is": "a minimum", "energy_eV": -0.71, "lengths_Å": {"Hf121–Cl119": 2.42, "N133–Hf102": 2.07, "Hf121–N133": 6.79, "Cl119–Hf102": 6.29}, "bonded_neighbours_Å": {"Hf102": "O99 1.99, O105 2.03, O92 2.12, O85 2.34, O78 2.37, N133 2.07, Cl110 2.72", "Cl119": "Hf121 2.42", "Hf121": "N142 2.01, N151 2.02, Cl119 2.42, C126 2.48, C122 2.48, C125 2.50, C123 2.53, C124 2.55, C141 2.81", "N133": "C134 1.46, C132 1.46, Hf102 2.07"}, "bader_charges_e": {"Hf102": 2.62, "Cl119": -0.71, "Hf121": 2.33, "N133": -1.24}, "gap_eV": {"r²SCAN+rVV10": 1.55, "HSE06-D3(BJ)": 2.47}, "dipole_e_Å": 0.59}, {"state": "the surface after the step", "is": "a minimum", "lengths_Å": {"N133–Hf102": 2.08}, "bonded_neighbours_Å": {"Hf102": "O99 1.99, O105 2.03, O92 2.12, O85 2.34, O78 2.36, N133 2.08, Cl110 2.72", "N133": "C134 1.46, C132 1.46, Hf102 2.08"}, "bader_charges_e": {"Hf102": 2.62, "N133": -1.24}, "gap_eV": {"r²SCAN+rVV10": 2.12, "HSE06-D3(BJ)": 3.03}, "band_edges_from_the_vacuum_eV": {"r²SCAN+rVV10": {"highest_filled": -5.87, "lowest_empty": -3.75}, "HSE06-D3(BJ)": {"highest_filled": -6.41, "lowest_empty": -3.38}}, "dipole_e_Å": 0.31}, {"state": "the leaving gas", "is": "a molecule of HfC₉H₁₇N₂Cl", "lengths_Å": {"Hf121–Cl119": 2.39}, "bonded_neighbours_Å": {"Cl119": "Hf121 2.39", "Hf121": "N142 2.01, N151 2.02, Cl119 2.39, C126 2.48, C122 2.48, C125 2.50, C123 2.54, C124 2.55, C141 2.83"}, "bader_charges_e": {"Cl119": -0.71, "Hf121": 2.33}, "homo_lumo_gap_eV": {"r²SCAN+rVV10": 4.11, "HSE06-D3(BJ)": 4.97}}], "vibrations_at_its_top": {"method": "r²SCAN+rVV10, harmonic, with imaginary wavenumbers written as negative", "moving_atoms": "C11H23ClHf2N3O2", "zero_point_energy_less_the_reactants_eV": 0.06, "wavenumbers_per_cm": [3265, 3246, 3234, 3217, 3210, 3130, 3115, 3104, 3094, 3087, 3069, 3000, 2997, 2984, 2976, 2971, 2960, 2940, 2934, 2931, 2924, 2834, 2797, 1544, 1510, 1508, 1502, 1494, 1487, 1483, 1483, 1476, 1470, 1469, 1468, 1464, 1459, 1454, 1452, 1449, 1429, 1428, 1421, 1395, 1393, 1283, 1272, 1265, 1193, 1163, 1159, 1153, 1149, 1148, 1139, 1137, 1097, 1094, 1092, 1087, 1080, 1079, 1066, 1040, 1031, 1025, 975, 964, 914, 905, 872, 863, 862, 822, 814, 796, 683, 631, 625, 624, 553, 537, 524, 507, 489, 415, 397, 378, 359, 345, 336, 326, 323, 310, 298, 290, 288, 264, 256, 247, 241, 229, 222, 214, 208, 202, 189, 183, 176, 150, 145, 137, 133, 126, 111, 103, 99, 81, 72, 64, 57, 53, 24, 19, 16, -45]}, "positions_Å": {"saddle 1": "O92 0.85 7.38 14.70; O99 -1.50 8.86 14.92; Hf102 -0.96 7.12 15.73; O105 -2.01 5.48 15.23; Cl110 0.54 5.01 16.34; Cl113 0.83 9.40 16.69; Cl119 -2.73 7.64 17.27; Hf121 -1.43 7.36 20.52; C122 0.03 9.34 21.10; C123 -0.61 9.70 19.90; C124 -1.99 9.80 20.15; C125 -2.21 9.51 21.52; C126 -0.95 9.23 22.11; H127 1.09 9.18 21.23; H128 -0.13 9.87 18.95; H129 -2.74 10.06 19.43; H130 -3.17 9.49 22.02; H131 -0.78 8.96 23.14; C132 -0.97 5.32 18.91; N133 -0.42 6.67 18.69; C134 0.93 6.73 19.26; H135 -1.86 5.17 18.30; H136 -0.24 4.52 18.71; H137 -1.28 5.11 19.96; H138 0.94 6.74 20.38; H139 1.54 5.87 18.99; H140 1.43 7.65 18.95; C141 -3.89 5.55 20.69; N142 -3.42 6.90 20.39; C143 -4.57 7.71 20.02; H144 -3.09 4.93 21.08; H145 -4.69 5.58 21.44; H146 -4.30 5.07 19.79; H147 -5.29 7.77 20.85; H148 -4.29 8.72 19.74; H149 -5.11 7.26 19.17; C150 -1.76 6.30 23.32; N151 -0.99 6.11 22.10; C152 0.01 5.09 22.30; H153 -1.13 6.65 24.15; H154 -2.56 7.03 23.17; H155 -2.23 5.36 23.64; H156 0.57 4.88 21.38; H157 -0.45 4.14 22.62; H158 0.74 5.37 23.07", "the surface after the step": "O78 -1.12 6.49 12.90; O85 -3.22 7.37 14.18; O92 0.86 7.43 14.58; O99 -1.53 9.00 15.05; Hf102 -1.14 7.05 15.20; O105 -2.18 5.31 15.22; Cl110 0.41 5.08 16.25; C132 -1.93 6.06 18.07; N133 -1.57 7.19 17.22; C134 -1.36 8.29 18.16; H135 -2.19 5.18 17.50; H136 -1.12 5.81 18.76; H137 -2.81 6.31 18.68; H138 -2.26 8.46 18.76; H139 -0.54 8.05 18.86; H140 -1.10 9.21 17.67"}}], "rates": {"about": "Rates are by transition-state theory, from each named method's energies on r²SCAN+rVV10's structures, with a value for each temperature. The spread is the range of the methods' logarithms. rev-vdW-DF2 and optB88-vdW are close kin, so their agreement shows little. Gases are ideal, with their translation, rigid rotation, symmetry number and spin. Calculated vibrations are r²SCAN+rVV10's harmonic ones, of the whole molecule and of the surface's light atoms that it engages. A small imaginary one counts as real, and any under 50 cm⁻¹ is raised to that. Every site is taken to cover 0.2 nm², to match the calculated one, to ignore its neighbours and to trap each molecule that strikes it while it's empty. Desorption follows from that by detailed balance. “At once” marks a constant over kT/h, about 10¹³ s⁻¹, where this theory fails and no spread is given. A reaction's rate is how fast an unreacted site is converted for good, if that were its only reaction. A product can fall back until its by-product leaves, or until a further step uses it up, which is assumed to take a second. Only the time that a site spends unreacted is counted, so a rate can exceed that step's. The rate includes the wait for a molecule, so it can't exceed the collisions, and methods that all reach that limit may still differ on the barrier. Tunnelling, other conformers and a weakly bound molecule's free gliding are left out, so the spread isn't the whole error. These are single steps on an ideal face, and not rates of growth.", "celsius": [150, 250, 350, 450], "gas_pressure_Pa": 10, "log10_collisions_with_a_site_per_second": [4.1, 4.1, 4.0, 4.0], "the_whole_molecule": {"vibrations": "calculated", "entropy_of_adsorption_J_per_mol_K_at_250_C_and_1_bar": -212, "desorption": {"log10_prefactor_per_second_at_250_C": 18.9, "arrhenius_activation_energy_eV_at_250_C": {"r²SCAN+rVV10": 0.63, "optB88-vdW": 0.83, "HSE06-D3(BJ)": 0.82}, "log10_rate_constant_per_second": {"r²SCAN+rVV10": [11.4, 12.9, "at once", "at once"], "rev-vdW-DF2": [12.4, "at once", "at once", "at once"], "optB88-vdW": [9.0, 10.9, 12.2, 13.1], "HSE06-D3(BJ)": [9.2, 11.0, 12.3, "at once"], "spread": [3.4, null, null, null]}}, "log10_share_of_sites_taken_if_it_did_not_react": {"r²SCAN+rVV10": [-7.3, -8.8, -9.8, -10.5], "rev-vdW-DF2": [-8.3, -9.6, -10.5, -11.1], "optB88-vdW": [-4.9, -6.9, -8.2, -9.1], "HSE06-D3(BJ)": [-5.0, -7.0, -8.3, -9.2], "spread": [3.4, 2.7, 2.3, 2.0]}}, "reactions": [{"equation": "Cl* + HfCp(NMe₂)₃ → NMe₂* + Hf(C₅H₅)Cl(NMe₂)₂", "vibrations": "calculated", "over_its_transition_state_from_the_bound_molecule": {"log10_prefactor_per_second_at_250_C": 10.9, "arrhenius_activation_energy_eV_at_250_C": {"r²SCAN+rVV10": 1.94, "rev-vdW-DF2": 1.89, "optB88-vdW": 1.87, "HSE06-D3(BJ)": 2.06}, "log10_rate_constant_per_second": {"r²SCAN+rVV10": [-12.1, -7.7, -4.7, -2.6], "rev-vdW-DF2": [-11.6, -7.3, -4.3, -2.2], "optB88-vdW": [-11.3, -7.1, -4.2, -2.1], "HSE06-D3(BJ)": [-13.6, -8.9, -5.7, -3.4], "spread": [2.3, 1.8, 1.5, 1.3]}}, "log10_reverse_rate_constant_per_second": {"r²SCAN+rVV10": [-10.8, -6.5, -3.7, -1.6], "rev-vdW-DF2": [-10.2, -6.1, -3.3, -1.2], "optB88-vdW": [-10.0, -5.9, -3.1, -1.1], "HSE06-D3(BJ)": [-12.2, -7.7, -4.6, -2.4], "spread": [2.2, 1.8, 1.5, 1.3]}, "desorption_of_its_by_product": {"log10_prefactor_per_second_at_250_C": 18.0, "arrhenius_activation_energy_eV_at_250_C": {"r²SCAN+rVV10": 0.61, "rev-vdW-DF2": 0.54, "optB88-vdW": 0.8, "HSE06-D3(BJ)": 0.81}, "log10_rate_constant_per_second": {"r²SCAN+rVV10": [10.6, 12.1, 13.0, "at once"], "rev-vdW-DF2": [11.5, 12.8, "at once", "at once"], "optB88-vdW": [8.4, 10.3, 11.5, 12.3], "HSE06-D3(BJ)": [8.3, 10.2, 11.4, 12.3], "spread": [3.2, 2.6, null, null]}}, "log10_chance_that_a_colliding_molecule_reacts_before_it_leaves": {"r²SCAN+rVV10": [-23.5, -20.6, -18.5, -17.1], "rev-vdW-DF2": [-24.0, -20.9, -18.9, -17.3], "optB88-vdW": [-20.3, -18.0, -16.4, -15.2], "HSE06-D3(BJ)": [-22.8, -20.0, -18.0, -16.6], "spread": [3.7, 2.9, 2.5, 2.1]}, "log10_rate_per_site_per_second": {"r²SCAN+rVV10": [-19.4, -16.5, -14.5, -13.0], "rev-vdW-DF2": [-19.9, -16.9, -14.8, -13.3], "optB88-vdW": [-16.2, -13.9, -12.3, -11.2], "HSE06-D3(BJ)": [-18.6, -15.9, -14.0, -12.6], "spread": [3.7, 3.0, 2.5, 2.1]}}]}, "run_times": ["placing of the adsorbate's starts, by geometry alone: 9 s on 4 vCPUs (AMD EPYC).", "relaxations with a learned potential, and not DFT, 2 runs (158 atoms): 2 to 68 s each on one shared H100.", "anneals by molecular dynamics, and relaxations with a learned potential, and not DFT, 2 runs (128 to 158 atoms): 42 to 65 s each on one shared H100.", "search for poses with the learned potential PET-MAD-S 1.6.0 and D3 (158 atoms): 3,962 s on 16 vCPUs (AMD EPYC).", "r²SCAN+rVV10 relaxation, with the learned potential PET-MAD choosing the steps, 11 runs (120 to 158 atoms): 68 to 707 s each on 16 vCPUs (AMD EPYC, Intel Xeon).", "r²SCAN+rVV10 single point, with a search for lower electronic states, 11 runs (120 to 158 atoms): 143 to 686 s each on 16 vCPUs (AMD EPYC, Intel Xeon).", "r²SCAN+rVV10 relaxation of a molecule in the DFT code, with the learned potential PET-MAD choosing the steps, 2 runs (30 to 38 atoms): 77 to 79 s each on 16 vCPUs (AMD EPYC).", "r²SCAN+rVV10 single point of a molecule in the DFT code, with a search for lower electronic states, 2 runs (30 to 38 atoms): 49 to 100 s each on 16 vCPUs (AMD EPYC).", "search for the step's paths with the learned potential PET-MAD and D3(BJ) (158 atoms): 12,662 s on 16 vCPUs (AMD EPYC).", "first guesses at the step's saddles with the learned potential PET-MAD and D3(BJ) (158 atoms): 619 s on 16 vCPUs (AMD EPYC).", "searches for saddles and their ends with a learned potential, and not DFT, 3 runs (158 atoms): 31 to 423 s each on one shared H100.", "turning groups about their bonds, with no energies: 5 s on 4 vCPUs (Intel Xeon).", "checks of the proposed structures with the learned potential PET-MAD and D3(BJ) (158 atoms): 886 s on 8 vCPUs (AMD EPYC).", "r²SCAN+rVV10 search for saddles and their ends in the DFT code, with the learned potential PET-MAD choosing the steps (158 atoms): 2,664 s on 32 vCPUs (AMD EPYC).", "rev-vdW-DF2 single point of a molecule in the DFT code, with a search for lower electronic states, 2 runs (30 to 38 atoms): 27 to 63 s each on 16 vCPUs (AMD EPYC).", "optB88-vdW single point of a molecule in the DFT code, with a search for lower electronic states, 2 runs (30 to 38 atoms): 33 to 79 s each on 16 vCPUs (AMD EPYC, Intel Xeon).", "HSE06-D3(BJ) single point of a molecule in the DFT code, with a search for lower electronic states (38 atoms): 15 s on one H200.", "HSE06-D3(BJ) single point of a molecule in the DFT code, with a search for lower electronic states (30 atoms): 77 s on 16 vCPUs (AMD EPYC).", "rev-vdW-DF2 single point, with a search for lower electronic states, 2 runs (120 to 158 atoms): 136 to 197 s each on 16 vCPUs (AMD EPYC).", "optB88-vdW single point, with a search for lower electronic states, 2 runs (120 to 158 atoms): 99 to 162 s each on 16 vCPUs (AMD EPYC, Intel Xeon).", "HSE06-D3(BJ) single point, with a search for lower electronic states, 2 runs (120 to 158 atoms): 609 to 1,026 s each on 16 vCPUs (AMD EPYC).", "rev-vdW-DF2 single points on 5 structures in the DFT code, with a search for lower electronic states (158 atoms): 870 s on 16 vCPUs (Intel Xeon).", "optB88-vdW single points on 5 structures in the DFT code, with a search for lower electronic states (158 atoms): 840 s on 16 vCPUs (AMD EPYC).", "HSE06-D3(BJ) single points on 5 structures in the DFT code, with a search for lower electronic states (158 atoms): 7,433 s on 16 vCPUs (Intel Xeon).", "r²SCAN+rVV10 force constants by finite differences in the DFT code, 14 runs (30 to 158 atoms): 292 to 3,378 s each on 16 vCPUs (AMD EPYC, Intel Xeon)."]}